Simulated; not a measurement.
{"formula": "KBiMgF6", "space_group": "P-31c", "property": "electric field gradients and quadrupole couplings", "method": {"name": "r²SCAN", "program": "dft", "known_error": "In our tests on 74 crystals, 83 quadrupole couplings of various elements lay typically 10% from the measured ones, and within 25% four times in five, though small ones can be far off."}, "notes": ["The gradients are for atoms at rest. Vzz is the tensor's principal value of largest size. A coupling is the size of eQVzz/h, for the isotope's tabulated quadrupole moment Q (Stone, IAEA, INDC(NDS)-0833, 2021, and for Bi arXiv:2503.19488). The gradients are calculated with harder PAW data than usual, which can change the gradients at elements other than Bi by about a tenth.", "Spin–orbit coupling is left out, which can move the gradients at and beside Bi. In our tests it moved some heavy elements' by next to nothing, and Bi's in Bi₂Se₃ by over half.", "The remaining notes are on the crystal's structure and ground state.", "Without spin–orbit coupling, the gap in r²SCAN of a compound of Pb, Bi or Po can be far wider than the real one, as it is in PbTe and Bi₂Te₃.", "With spin–orbit coupling a gap in r²SCAN is usually too narrow, so it needn't be nearer the real one than the gap without."], "values": {"sites": {"K": {"Vzz_1e21_V_per_m2": -0.022, "asymmetry": 0.0, "isotope": "39K", "quadrupole_coupling_size_MHz": 0.032, "highest_NQR_line_MHz": 0.016}, "Bi": {"Vzz_1e21_V_per_m2": 17.3, "asymmetry": 0.0, "Vzz_axis": "along c", "isotope": "209Bi", "quadrupole_coupling_size_MHz": 177, "highest_NQR_line_MHz": 29.5}, "Mg": {"Vzz_1e21_V_per_m2": 0.37, "asymmetry": 0.0, "isotope": "25Mg", "quadrupole_coupling_size_MHz": 1.76, "highest_NQR_line_MHz": 0.527}, "F": {"Vzz_1e21_V_per_m2": 4.37, "asymmetry": 0.63}}}, "structure": {"cell": {"a": 5.787, "c": 10.696}, "sites": [["K", "2b", 0, 0, 0], ["Bi", "2c", "1/3", "2/3", 0.25], ["Mg", "2d", "2/3", "1/3", 0.25], ["F", "12i", 0.0348, 0.3903, 0.6466]], "relaxed_in": "r²SCAN", "starting_structure": "a calculated one from the Alexandria database"}, "ground_state": {"method": "r²SCAN", "program": "dft", "energy_above_hull_meV_per_atom": 101, "magnetic_order": "none"}, "notes_on_the_results": {"notes": ["By Löwdin's projections, Bi's p orbital along the axis of Vzz holds 0.38 electrons, and the two across it 0.43 each on average. These counts move charge from anions to cations, so they compare only between sites with like neighbours, and to about 0.03 electron. In our tests an imbalance of under 0.2 electron followed the gradient poorly."]}, "run_times": {"this_property": ["r²SCAN single point with electric field gradients (18 atoms, 196 k-points, 800 eV cutoff): 73 s on 4 vCPUs (Intel Xeon).", "r²SCAN single point (18 atoms, 196 k-points): 38 s on 4 vCPUs (Intel Xeon).", "Together these used 7.4 vCPU-minutes."]}}